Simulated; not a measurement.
{"formula": "Y5Ga2Bi2", "space_group": "Cmce", "property": "magnetic moments under pressure", "method": {"name": "r²SCAN+rVV10, from cells of slightly less and more volume with the shape and atoms relaxed, at 0 K", "program": "dft", "known_error": "In our tests of r²SCAN on three strongly magnetic metals, the net moment's fall with pressure was within 12% of the measured one in two of them, but three times too small in YFe₂, and in 29 crystals whose d ln m/d ln V was 1 or more, another meta-GGA found no magnetic order in half, and typically differed by a factor of two in the rest."}, "notes": ["The values leave out spin–orbit coupling."], "caution": "The crystal's structure or ground state is in some doubt; see the notes after the results.", "structure": {"cell": {"a": 15.442, "b": 7.972, "c": 7.979}, "sites": [["Y", "4a", 0, 0, 0], ["Y", "16g", 0.1265, 0.1688, 0.3319], ["Ga", "8f", 0, 0.1253, 0.6243], ["Bi", "8d", 0.207, 0, 0]], "relaxed_in": "r²SCAN+rVV10", "starting_structure": "a calculated one from the Alexandria database"}, "values": {"log_moment_slope_with_log_volume": 0.09, "hydrostatic_bulk_modulus_GPa": 64.6}, "ground_state": {"method": "r²SCAN+rVV10", "program": "dft", "energy_above_hull_meV_per_atom": 0, "magnetic_order": "ferromagnetic", "kind_of_order_is_decided_in_this_method": false}, "notes_on_the_results": {"notes": ["With 2% less and more volume (steps of 0.02 in ln V), and the shape and atoms relaxed, in the same magnetic order, the pressure changes by +1.34 and −1.24 GPa, which is a bulk modulus of 64.6 GPa. Each 1% of volume changes a by 0.33%, b by 0.33% and c by 0.34%.", "The integral of the spin density's size, which is 0.14 μB per atom, changes by −0.20% when squeezed and by +0.16% when stretched, so d ln m/d ln V is 0.09. The net moment changes by 0.000 and −0.001 μB per formula unit.", "The remaining notes are on the crystal's structure and ground state.", "The magnetic order is undecided, since a rougher run with opposed spins, which are slight within the atomic spheres, ended near or below parallel spins and wasn't followed up. DFT often gives a metal weak moments that the real one lacks, so this one's may not be real."]}, "run_times": {"this_property": ["r²SCAN+rVV10 relaxation in a fixed cell, 6 runs (18 atoms, 200 k-points, spin-polarised): from 96 s to 2.9 min (both of those: 3 steps) on 16 vCPUs (Intel Xeon), summing to 12 min."]}}